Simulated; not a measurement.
{"series": "Loss of thf from Al(thf)Z3 as a neutral molecule, in the gas", "what_changes": "the ligand Z, which stays", "about": "These values are gathered from the members' own records, and the series may have further members that aren't given here. A pair of members is compared in the methods that have both. The methods disagree on it if two put it in opposite orders, each by more than any stated margin, and it's otherwise too close to tell if one is within that margin. Signs are counted likewise. A percentage is null where the mean size is within the margin. Agreement between methods doesn't show that they're right.", "quantities": [{"quantity": "the reaction's enthalpy at 298 K, in kJ/mol", "methods_and_checks": ["Single points, in Gaussian bases, on PBE0-D3(BJ) structures, with shared vibrational and spin–orbit terms. CCSD(T) is in a triple-zeta basis, with MP2's correction to quadruple zeta. A member may never have been made. The check that follows covers only the members that are marked as within it. On 25 measured binding enthalpies of neutral ligands (mostly CO on transition metals, and amines and ethers on group 13), ωB97M-V is off by a mean of 13 kJ/mol (12%), and misses the marks that were set beforehand."], "members": [{"member": "AlH3(thf) (Z = H)", "note": "It's within the check.", "ωB97M-V": 108.4, "PBE0-D3(BJ)": 106.7, "r²SCAN-D4": 112.2, "ωB97M(2)": 107.5, "CCSD(T)": 109.1}, {"member": "AlMe3(thf) (Z = Me)", "note": "It's within the check.", "ωB97M-V": 95.4, "PBE0-D3(BJ)": 90.2, "r²SCAN-D4": 95.3, "ωB97M(2)": 94.2, "CCSD(T)": 97.8}, {"member": "AlEt3(thf) (Z = Et)", "note": "It's within the check.", "ωB97M-V": 99.1, "PBE0-D3(BJ)": 92.8, "r²SCAN-D4": 97.3, "ωB97M(2)": 96.9, "CCSD(T)": 100.7}, {"member": "AlF3(thf) (Z = F)", "note": "It's within the check.", "ωB97M-V": 161.2, "PBE0-D3(BJ)": 157.0, "r²SCAN-D4": 163.4, "ωB97M(2)": 159.5, "CCSD(T)": 160.9}, {"member": "AlCl3(thf) (Z = Cl)", "note": "It's within the check.", "ωB97M-V": 155.3, "PBE0-D3(BJ)": 150.0, "r²SCAN-D4": 153.1, "ωB97M(2)": 154.9, "CCSD(T)": 155.0}, {"member": "AlBr3(thf) (Z = Br)", "note": "It's within the check.", "ωB97M-V": 151.0, "PBE0-D3(BJ)": 144.5, "r²SCAN-D4": 146.1, "ωB97M(2)": 150.6, "CCSD(T)": 153.2}], "agreement": {"margin": 4.0, "all methods": {"on_each_member's_sign": {"agree": 6, "disagree": 0}, "on_each_pair's_order": {"agree": 13, "disagree": 0, "too_close_to_tell": 2}}, "PBE0-D3(BJ) against ωB97M-V": {"on_each_member's_sign": {"agree": 6, "disagree": 0}, "on_each_pair's_order": {"agree": 14, "disagree": 0, "too_close_to_tell": 1}, "mean_difference": -4.87, "mean_absolute_difference_as_percent_of_the_mean_size": 3.8, "mean_absolute_difference_in_changes_between_members_as_percent_of_their_mean_size": 5.6}, "r²SCAN-D4 against ωB97M-V": {"on_each_member's_sign": {"agree": 6, "disagree": 0}, "on_each_pair's_order": {"agree": 14, "disagree": 0, "too_close_to_tell": 1}, "mean_difference": -0.5, "mean_absolute_difference_as_percent_of_the_mean_size": 1.9, "mean_absolute_difference_in_changes_between_members_as_percent_of_their_mean_size": 10.8}, "ωB97M(2) against ωB97M-V": {"on_each_member's_sign": {"agree": 6, "disagree": 0}, "on_each_pair's_order": {"agree": 14, "disagree": 0, "too_close_to_tell": 1}, "mean_difference": -1.13, "mean_absolute_difference_as_percent_of_the_mean_size": 0.9, "mean_absolute_difference_in_changes_between_members_as_percent_of_their_mean_size": 2.4}, "CCSD(T) against ωB97M-V": {"on_each_member's_sign": {"agree": 6, "disagree": 0}, "on_each_pair's_order": {"agree": 13, "disagree": 0, "too_close_to_tell": 2}, "mean_difference": 1.05, "mean_absolute_difference_as_percent_of_the_mean_size": 1.0, "mean_absolute_difference_in_changes_between_members_as_percent_of_their_mean_size": 4.1}}}, {"quantity": "the length of the bond that breaks, in Å", "methods_and_checks": ["Relaxed in PBE0-D3(BJ), in the DFT code. On 33 measured gas-phase bond lengths, PBE0-D3(BJ) is off by a mean of 0.009 Å (0.5%), and passes the marks that were set beforehand."], "members": [{"member": "AlH3(thf) (Z = H)", "PBE0-D3(BJ)": 1.959}, {"member": "AlMe3(thf) (Z = Me)", "PBE0-D3(BJ)": 1.991}, {"member": "AlEt3(thf) (Z = Et)", "PBE0-D3(BJ)": 1.98}, {"member": "AlF3(thf) (Z = F)", "PBE0-D3(BJ)": 1.881}, {"member": "AlCl3(thf) (Z = Cl)", "PBE0-D3(BJ)": 1.886}, {"member": "AlBr3(thf) (Z = Br)", "PBE0-D3(BJ)": 1.889}]}]}